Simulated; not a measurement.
{"formula": "Y8IrAg2", "space_group": "C2/m", "property": "electric field gradients and quadrupole couplings", "method": {"name": "r²SCAN", "program": "dft", "known_error": "These runs use the DFT code's usual PAW data, as the ground state did."}, "notes": ["The gradients are for atoms at rest. Vzz is the tensor's principal value of largest size. A coupling is the size of eQVzz/h, for the isotope's tabulated quadrupole moment Q (Stone, IAEA, INDC(NDS)-0833, 2021). A site's number counts its element's sites in the structure's order.", "Spin–orbit coupling is left out, which can move the gradients at and beside Ir. In our tests it moved some heavy elements' by next to nothing, and Bi's in Bi₂Se₃ by over half.", "The gradients are those of the magnetic state, whose order, uneven filling of the orbitals or slight distortion can give a site a gradient or an asymmetry that the structure's symmetry forbids. Where it makes a site's atoms differ, the largest is given. An NQR line leaves out the hyperfine field of that order, which would split it."], "caution": "Some of these results are doubtful; see the notes after them.", "values": {"sites": {"Y1": {"Vzz_1e21_V_per_m2": -5.49, "asymmetry": 0.19}, "Y2": {"Vzz_1e21_V_per_m2": -5.92, "asymmetry": 0.01}, "Y3": {"Vzz_1e21_V_per_m2": -1.87, "asymmetry": 0.01}, "Y4": {"Vzz_1e21_V_per_m2": 3.45, "asymmetry": 0.54}, "Ir": {"Vzz_1e21_V_per_m2": -12.9, "asymmetry": 0.57, "Vzz_axis": "along b", "isotope": "191Ir", "quadrupole_coupling_size_MHz": 255, "highest_NQR_line_MHz": 134}, "Ag": {"Vzz_1e21_V_per_m2": -9.27, "asymmetry": 0.53}}}, "structure": {"cell": {"a": 17.582, "b": 5.224, "c": 6.825, "beta": 107.49}, "sites": [["Y", "4i", 0.0889, 0, 0.4308], ["Y", "4i", 0.1608, 0, 0.9712], ["Y", "4i", 0.2995, 0, 0.6849], ["Y", "4i", 0.471, 0, 0.2061], ["Ir", "2a", 0, 0, 0], ["Ag", "4i", 0.3163, 0, 0.2799]], "relaxed_in": "r²SCAN", "starting_structure": "a calculated one from the Alexandria database"}, "ground_state": {"method": "r²SCAN", "program": "dft", "energy_above_hull_meV_per_atom": 35, "magnetic_order": "ferromagnetic", "kind_of_order_is_decided_in_this_method": false}, "notes_on_the_results": {"notes": ["By Löwdin's projections in the DFT code, Ir's d orbitals hold 8.08 electrons, and dxy + dx²−y² − (dxz + dyz)/2 − dz² is −0.05, with z along the axis of Vzz. These counts move charge from anions to cations, so they compare only between sites with like neighbours, and to about 0.03 electron. A positive imbalance makes Vzz more positive, but uneven p orbitals, which aren't counted, often outweigh it.", "The gradient at Ir is less sure than the known error says.", "At Y1, Y2, Y3, Y4 and Ag, a coarser mesh of k-points may change the gradient by up to a quarter, or by 0.04 × 10²¹ V/m² where it is small.", "The remaining notes are on the crystal's structure and ground state.", "The magnetic order is undecided, since a rougher run with opposed spins, which are slight within the atomic spheres, ended near or below parallel spins and wasn't followed up. DFT often gives a metal weak moments that the real one lacks, so this one's may not be real."]}, "run_times": {"this_property": ["r²SCAN single point with electric field gradients (11 atoms, 648 k-points, spin-polarised): 1.8 min on 16 vCPUs (Intel Xeon).", "r²SCAN single point with electric field gradients on a coarser k-mesh as a check (11 atoms, 320 k-points, spin-polarised): 95 s on 16 vCPUs (Intel Xeon).", "r²SCAN single point (11 atoms, 320 k-points, spin-polarised): 64 s on 16 vCPUs (AMD EPYC).", "Together these used 71 vCPU-minutes."]}}